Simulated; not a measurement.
{"series": "On surfaces of AlF₃, a metal atom takes 3 acnac in exchange for the surface's halide", "what_changes": "the face or the site", "about": "These values are gathered from the members' own records, and the series may have further members that aren't given here. A pair of members is compared in the methods that have both. The methods disagree on it if two put it in opposite orders, each by more than any stated margin, and it's otherwise too close to tell if one is within that margin. Signs are counted likewise. A percentage is null where the mean size is within the margin. Agreement between methods doesn't show that they're right.", "quantities": [{"quantity": "the energy to take up the last ligand from its acid, in eV", "methods_and_checks": ["A model of a step in thermal atomic layer etching. Materials and reagents are varied systematically, so this pair needn't be a known or workable etch. Each value is the energy of its equation's right side less the left, so a large positive one is a very unfavourable step. What isn't in square brackets is a gas. Each gas is the one written molecule, though some would condense or form dimers, as those of Al and Ga do strongly. Plane-wave PAW DFT, with no zero-point terms. Learned potentials proposed the structures, r²SCAN+rVV10 converged them, and any other method is a single point on those. RPBE has no dispersion term, so can put a state that dispersion binds, as it does a large adsorbed molecule, far too high. This sort missed our check against the temperatures at which chlorosilanes and TiCl₄ begin to etch fluoride powders, which tests only an order. Over 17 cases, the energy of an atom's whole removal from one flat face in r²SCAN+rVV10 put 28 of 38 like pairs (74%) in the measured order, where the mark was 75% and chance gives 50%. Those cases rest on seven slabs, and no other ligand or sort of surface was tested. With two or more ligands on the atom, one search alone can miss a far lower form. "], "members": [{"member": "α-AlF₃(01-12) at its fivefold site", "note": "[Al with 2 acnac] + Hacnac → [Al with 3 acnac] + HF. With 3 acnac, the Al atom has moved 5.3 Å from its site, and is already partly removed. acnac is 4-iminopent-2-en-2-olate. By a learned potential, the surface with 3 acnac on its Al atom and 3 F fewer is metastable by about 1.7 eV.", "r²SCAN+rVV10": 1.41, "HSE06-D3(BJ)": 1.15, "rev-vdW-DF2": 1.24, "RPBE": 1.71, "ωB97M-V": 1.26}, {"member": "α-AlF₃(01-12) at its sixfold site", "note": "[Al with 2 acnac] + Hacnac → [Al with 3 acnac] + HF. With 3 acnac, the Al atom has moved 2.1 Å from its site, and is already partly removed. acnac is 4-iminopent-2-en-2-olate. By a learned potential, the surface with 3 acnac on its Al atom and 3 F fewer is metastable by about 1.8 eV. Its own record lists a doubt.", "r²SCAN+rVV10": 1.47, "HSE06-D3(BJ)": 1.29, "rev-vdW-DF2": 1.45, "RPBE": 2.09, "ωB97M-V": 1.34}, {"member": "α-AlF₃(01-12) with one added AlF₃ unit", "note": "[Al with 2 acnac] + Hacnac → [Al with 3 acnac] + HF. acnac is 4-iminopent-2-en-2-olate. By a learned potential, the surface with 3 acnac on its Al atom and 3 F fewer is metastable by about 0.4 eV. Its own record lists a doubt.", "r²SCAN+rVV10": 0.02, "HSE06-D3(BJ)": 0.05, "rev-vdW-DF2": 0.17, "RPBE": 1.53, "ωB97M-V": -0.2}], "agreement": {"margin": 0.03, "all methods but RPBE": {"on_each_member's_sign": {"agree": 2, "disagree": 1}, "on_each_pair's_order": {"agree": 3, "disagree": 0}}, "all methods": {"on_each_member's_sign": {"agree": 2, "disagree": 1}, "on_each_pair's_order": {"agree": 3, "disagree": 0}}, "HSE06-D3(BJ) against r²SCAN+rVV10": {"on_each_member's_sign": {"agree": 2, "disagree": 0, "too_close_to_tell": 1}, "on_each_pair's_order": {"agree": 3, "disagree": 0}, "mean_difference": -0.137, "mean_absolute_difference_as_percent_of_the_mean_size": 16.2, "mean_absolute_difference_in_changes_between_members_as_percent_of_their_mean_size": 20.0}, "rev-vdW-DF2 against r²SCAN+rVV10": {"on_each_member's_sign": {"agree": 2, "disagree": 0, "too_close_to_tell": 1}, "on_each_pair's_order": {"agree": 3, "disagree": 0}, "mean_difference": -0.0133, "mean_absolute_difference_as_percent_of_the_mean_size": 11.7, "mean_absolute_difference_in_changes_between_members_as_percent_of_their_mean_size": 22.1}, "ωB97M-V against r²SCAN+rVV10": {"on_each_member's_sign": {"agree": 2, "disagree": 0, "too_close_to_tell": 1}, "on_each_pair's_order": {"agree": 3, "disagree": 0}, "mean_difference": -0.167, "mean_absolute_difference_as_percent_of_the_mean_size": 17.2, "mean_absolute_difference_in_changes_between_members_as_percent_of_their_mean_size": 6.2}, "RPBE against r²SCAN+rVV10": {"on_each_member's_sign": {"agree": 2, "disagree": 0, "too_close_to_tell": 1}, "on_each_pair's_order": {"agree": 3, "disagree": 0}, "mean_difference": 0.81, "mean_absolute_difference_as_percent_of_the_mean_size": 83.8, "mean_absolute_difference_in_changes_between_members_as_percent_of_their_mean_size": 83.4}}}, {"quantity": "the energy for the atom to leave with its ligands, in eV", "methods_and_checks": ["A model of a step in thermal atomic layer etching. Materials and reagents are varied systematically, so this pair needn't be a known or workable etch. Each value is the energy of its equation's right side less the left, so a large positive one is a very unfavourable step. What isn't in square brackets is a gas. Each gas is the one written molecule, though some would condense or form dimers, as those of Al and Ga do strongly. Plane-wave PAW DFT, with no zero-point terms. Learned potentials proposed the structures, r²SCAN+rVV10 converged them, and any other method is a single point on those. RPBE has no dispersion term, so can put a state that dispersion binds, as it does a large adsorbed molecule, far too high. This sort missed our check against the temperatures at which chlorosilanes and TiCl₄ begin to etch fluoride powders, which tests only an order. Over 17 cases, the energy of an atom's whole removal from one flat face in r²SCAN+rVV10 put 28 of 38 like pairs (74%) in the measured order, where the mark was 75% and chance gives 50%. Those cases rest on seven slabs, and no other ligand or sort of surface was tested. With two or more ligands on the atom, one search alone can miss a far lower form. "], "members": [{"member": "α-AlF₃(01-12) at its fivefold site", "note": "[Al with 3 acnac] → [vacancy] + Al(acnac)₃. With 3 acnac, the Al atom has moved 5.3 Å from its site, and is already partly removed. By a learned potential, the surface with 3 acnac on its Al atom and 3 F fewer is metastable by about 1.7 eV. In r²SCAN+rVV10 the vacancy can heal by 0.7 eV.", "r²SCAN+rVV10": 4.49, "HSE06-D3(BJ)": 4.11, "rev-vdW-DF2": 3.68, "RPBE": 0.07, "ωB97M-V": 4.57}, {"member": "α-AlF₃(01-12) at its sixfold site", "note": "[Al with 3 acnac] → [vacancy] + Al(acnac)₃. With 3 acnac, the Al atom has moved 2.1 Å from its site, and is already partly removed. By a learned potential, the surface with 3 acnac on its Al atom and 3 F fewer is metastable by about 1.8 eV. In r²SCAN+rVV10 the vacancy can heal by 0.8 eV. Its own record lists a doubt.", "r²SCAN+rVV10": 4.94, "HSE06-D3(BJ)": 4.53, "rev-vdW-DF2": 3.96, "RPBE": 0.25, "ωB97M-V": 4.97}, {"member": "α-AlF₃(01-12) with one added AlF₃ unit", "note": "[Al with 3 acnac] → [vacancy] + Al(acnac)₃. By a learned potential, the surface with 3 acnac on its Al atom and 3 F fewer is metastable by about 0.4 eV. Its own record lists a doubt.", "r²SCAN+rVV10": 4.46, "HSE06-D3(BJ)": 4.17, "rev-vdW-DF2": 3.74, "RPBE": 0.66, "ωB97M-V": 4.55}], "agreement": {"margin": 0.03, "all methods but RPBE": {"on_each_member's_sign": {"agree": 3, "disagree": 0}, "on_each_pair's_order": {"agree": 2, "disagree": 0, "too_close_to_tell": 1}}, "all methods": {"on_each_member's_sign": {"agree": 3, "disagree": 0}, "on_each_pair's_order": {"agree": 1, "disagree": 1, "too_close_to_tell": 1}}, "HSE06-D3(BJ) against r²SCAN+rVV10": {"on_each_member's_sign": {"agree": 3, "disagree": 0}, "on_each_pair's_order": {"agree": 2, "disagree": 0, "too_close_to_tell": 1}, "mean_difference": -0.36, "mean_absolute_difference_as_percent_of_the_mean_size": 7.8, "mean_absolute_difference_in_changes_between_members_as_percent_of_their_mean_size": 25.0}, "rev-vdW-DF2 against r²SCAN+rVV10": {"on_each_member's_sign": {"agree": 3, "disagree": 0}, "on_each_pair's_order": {"agree": 2, "disagree": 0, "too_close_to_tell": 1}, "mean_difference": -0.837, "mean_absolute_difference_as_percent_of_the_mean_size": 18.1, "mean_absolute_difference_in_changes_between_members_as_percent_of_their_mean_size": 54.2}, "ωB97M-V against r²SCAN+rVV10": {"on_each_member's_sign": {"agree": 3, "disagree": 0}, "on_each_pair's_order": {"agree": 2, "disagree": 0, "too_close_to_tell": 1}, "mean_difference": 0.0667, "mean_absolute_difference_as_percent_of_the_mean_size": 1.4, "mean_absolute_difference_in_changes_between_members_as_percent_of_their_mean_size": 12.5}, "RPBE against r²SCAN+rVV10": {"on_each_member's_sign": {"agree": 3, "disagree": 0}, "on_each_pair's_order": {"agree": 1, "disagree": 1, "too_close_to_tell": 1}, "mean_difference": -4.3, "mean_absolute_difference_as_percent_of_the_mean_size": 92.9, "mean_absolute_difference_in_changes_between_members_as_percent_of_their_mean_size": 185.4}}}, {"quantity": "the energy of the whole removal from this site, in eV", "methods_and_checks": ["A model of a step in thermal atomic layer etching. Materials and reagents are varied systematically, so this pair needn't be a known or workable etch. Each value is the energy of its equation's right side less the left, so a large positive one is a very unfavourable step. What isn't in square brackets is a gas. Each gas is the one written molecule, though some would condense or form dimers, as those of Al and Ga do strongly. Plane-wave PAW DFT, with no zero-point terms. Learned potentials proposed the structures, r²SCAN+rVV10 converged them, and any other method is a single point on those. RPBE has no dispersion term, so can put a state that dispersion binds, as it does a large adsorbed molecule, far too high. This sort missed our check against the temperatures at which chlorosilanes and TiCl₄ begin to etch fluoride powders, which tests only an order. Over 17 cases, the energy of an atom's whole removal from one flat face in r²SCAN+rVV10 put 28 of 38 like pairs (74%) in the measured order, where the mark was 75% and chance gives 50%. Those cases rest on seven slabs, and no other ligand or sort of surface was tested. With two or more ligands on the atom, one search alone can miss a far lower form. "], "members": [{"member": "α-AlF₃(01-12) at its fivefold site", "note": "[surface] + 3 Hacnac → [vacancy] + Al(acnac)₃ + 3 HF. In r²SCAN+rVV10 the vacancy can heal by 0.7 eV.", "r²SCAN+rVV10": 5.27, "HSE06-D3(BJ)": 4.78, "rev-vdW-DF2": 4.56, "RPBE": 3.8, "ωB97M-V": 4.96}, {"member": "α-AlF₃(01-12) at its sixfold site", "note": "[surface] + 3 Hacnac → [vacancy] + Al(acnac)₃ + 3 HF. In r²SCAN+rVV10 the vacancy can heal by 0.8 eV. Its own record lists a doubt.", "r²SCAN+rVV10": 5.33, "HSE06-D3(BJ)": 4.85, "rev-vdW-DF2": 4.62, "RPBE": 3.88, "ωB97M-V": 5.02}, {"member": "α-AlF₃(01-12) with one added AlF₃ unit", "note": "[surface] + 3 Hacnac → [vacancy] + Al(acnac)₃ + 3 HF. Its own record lists a doubt.", "r²SCAN+rVV10": 3.08, "HSE06-D3(BJ)": 2.74, "rev-vdW-DF2": 2.66, "RPBE": 2.38, "ωB97M-V": 2.82}], "agreement": {"margin": 0.03, "all methods but RPBE": {"on_each_member's_sign": {"agree": 3, "disagree": 0}, "on_each_pair's_order": {"agree": 3, "disagree": 0}}, "all methods": {"on_each_member's_sign": {"agree": 3, "disagree": 0}, "on_each_pair's_order": {"agree": 3, "disagree": 0}}, "HSE06-D3(BJ) against r²SCAN+rVV10": {"on_each_member's_sign": {"agree": 3, "disagree": 0}, "on_each_pair's_order": {"agree": 3, "disagree": 0}, "mean_difference": -0.437, "mean_absolute_difference_as_percent_of_the_mean_size": 9.6, "mean_absolute_difference_in_changes_between_members_as_percent_of_their_mean_size": 6.7}, "rev-vdW-DF2 against r²SCAN+rVV10": {"on_each_member's_sign": {"agree": 3, "disagree": 0}, "on_each_pair's_order": {"agree": 3, "disagree": 0}, "mean_difference": -0.613, "mean_absolute_difference_as_percent_of_the_mean_size": 13.5, "mean_absolute_difference_in_changes_between_members_as_percent_of_their_mean_size": 12.9}, "ωB97M-V against r²SCAN+rVV10": {"on_each_member's_sign": {"agree": 3, "disagree": 0}, "on_each_pair's_order": {"agree": 3, "disagree": 0}, "mean_difference": -0.293, "mean_absolute_difference_as_percent_of_the_mean_size": 6.4, "mean_absolute_difference_in_changes_between_members_as_percent_of_their_mean_size": 2.2}, "RPBE against r²SCAN+rVV10": {"on_each_member's_sign": {"agree": 3, "disagree": 0}, "on_each_pair's_order": {"agree": 3, "disagree": 0}, "mean_difference": -1.21, "mean_absolute_difference_as_percent_of_the_mean_size": 26.5, "mean_absolute_difference_in_changes_between_members_as_percent_of_their_mean_size": 34.2}}}]}